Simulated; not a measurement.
{"series": "Ions by the loss of acac from MMe(acac), in the gas", "what_changes": "the central atom, M", "about": "These values are gathered from the members' own records, and the series may have further members that aren't given here. A pair of members is compared in the methods that have both. The methods disagree on it if two put it in opposite orders, each by more than any stated margin, and it's otherwise too close to tell if one is within that margin. Signs are counted likewise. A percentage is null where the mean size is within the margin. Agreement between methods doesn't show that they're right.", "quantities": [{"quantity": "the threshold at 0 K of dissociative attachment, with the electron on what is lost, in eV", "methods_and_checks": ["A threshold is the least energy that an electron has to bring for the parts at rest, with no barrier or resonance calculated, and a negative one means that the step gives out energy. Single points in PySCF, in a triple-zeta basis with diffuse functions (quadruple zeta for CCSD(T)), on ωB97X-D3(BJ) structures, with a shared spin–orbit shift and, unless the value is vertical, zero-point energy. A member may never have been made. Each ion has the lowest form that any start reached. Other isomers weren't searched for, and may lie lower. Thresholds of attachment aren't checked against measurements."], "members": [{"member": "e⁻ + AlMe(acac) → AlMe + acac⁻", "ωB97M-V": 1.14, "PBE0-D3(BJ)": 1.42, "r²SCAN-D4": 1.6, "B2GP-PLYP-D3(BJ)": 1.36, "CCSD(T)": 1.26}, {"member": "e⁻ + InMe(acac) → InMe + acac⁻", "ωB97M-V": -0.34, "PBE0-D3(BJ)": -0.31, "r²SCAN-D4": -0.15, "B2GP-PLYP-D3(BJ)": -0.33}], "agreement": {"margin": 0.05, "all methods": {"on_each_member's_sign": {"agree": 2, "disagree": 0}, "on_each_pair's_order": {"agree": 1, "disagree": 0}}, "PBE0-D3(BJ) against ωB97M-V": {"on_each_member's_sign": {"agree": 2, "disagree": 0}, "on_each_pair's_order": {"agree": 1, "disagree": 0}, "mean_difference": 0.155, "mean_absolute_difference_as_percent_of_the_mean_size": 20.9, "mean_absolute_difference_in_changes_between_members_as_percent_of_their_mean_size": 16.9}, "r²SCAN-D4 against ωB97M-V": {"on_each_member's_sign": {"agree": 2, "disagree": 0}, "on_each_pair's_order": {"agree": 1, "disagree": 0}, "mean_difference": 0.325, "mean_absolute_difference_as_percent_of_the_mean_size": 43.9, "mean_absolute_difference_in_changes_between_members_as_percent_of_their_mean_size": 18.2}, "B2GP-PLYP-D3(BJ) against ωB97M-V": {"on_each_member's_sign": {"agree": 2, "disagree": 0}, "on_each_pair's_order": {"agree": 1, "disagree": 0}, "mean_difference": 0.115, "mean_absolute_difference_as_percent_of_the_mean_size": 15.5, "mean_absolute_difference_in_changes_between_members_as_percent_of_their_mean_size": 14.2}}}, {"quantity": "the threshold at 0 K of dissociative ionisation, in eV", "methods_and_checks": ["A threshold is the least energy that an electron has to bring for the parts at rest, with no barrier or resonance calculated, and a negative one means that the step gives out energy. Single points in PySCF, in a triple-zeta basis with diffuse functions (quadruple zeta for CCSD(T)), on ωB97X-D3(BJ) structures, with a shared spin–orbit shift and, unless the value is vertical, zero-point energy. A member may never have been made. Each ion has the lowest form that any start reached. Other isomers weren't searched for, and may lie lower. The check that follows covers only the members that are marked as within it. On 16 measured thresholds of dissociative ionisation (of halomethanes, three hydrides and three carbonyls), ωB97M-V is off by a mean of 0.25 eV (2.1%), which passes the limit of 3% that was set beforehand, as do its trends."], "members": [{"member": "e⁻ + AlMe(acac) → AlMe⁺ + acac + 2 e⁻", "ωB97M-V": 11.59, "PBE0-D3(BJ)": 11.75, "r²SCAN-D4": 11.87, "B2GP-PLYP-D3(BJ)": 11.85, "CCSD(T)": 11.86}, {"member": "e⁻ + InMe(acac) → InMe⁺ + acac + 2 e⁻", "ωB97M-V": 9.78, "PBE0-D3(BJ)": 9.67, "r²SCAN-D4": 9.81, "B2GP-PLYP-D3(BJ)": 9.8}], "agreement": {"margin": 0.05, "all methods": {"on_each_member's_sign": {"agree": 2, "disagree": 0}, "on_each_pair's_order": {"agree": 1, "disagree": 0}}, "PBE0-D3(BJ) against ωB97M-V": {"on_each_member's_sign": {"agree": 2, "disagree": 0}, "on_each_pair's_order": {"agree": 1, "disagree": 0}, "mean_difference": 0.025, "mean_absolute_difference_as_percent_of_the_mean_size": 1.3, "mean_absolute_difference_in_changes_between_members_as_percent_of_their_mean_size": 14.9}, "r²SCAN-D4 against ωB97M-V": {"on_each_member's_sign": {"agree": 2, "disagree": 0}, "on_each_pair's_order": {"agree": 1, "disagree": 0}, "mean_difference": 0.155, "mean_absolute_difference_as_percent_of_the_mean_size": 1.5, "mean_absolute_difference_in_changes_between_members_as_percent_of_their_mean_size": 13.8}, "B2GP-PLYP-D3(BJ) against ωB97M-V": {"on_each_member's_sign": {"agree": 2, "disagree": 0}, "on_each_pair's_order": {"agree": 1, "disagree": 0}, "mean_difference": 0.14, "mean_absolute_difference_as_percent_of_the_mean_size": 1.3, "mean_absolute_difference_in_changes_between_members_as_percent_of_their_mean_size": 13.3}}}]}